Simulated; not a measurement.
{"formula": "Nb6VW2", "space_group": "C2/m", "property": "Bader charges", "method": {"name": "r²SCAN, with Bader's analysis of the density", "program": "our DFT code", "known_error": "In our tests on over 100 crystals, our DFT code's and VASP's mean charges of an element differed by 0.01 e in the median, and by about 0.3 e at most, in perchlorates, where our DFT code's match a calculation with all the electrons."}, "notes": ["Sites are numbered by element in the order of the structure's list, and are given only where an element's atoms differ by 0.05 e or more.", "A Bader charge is not an oxidation state: in a salt it's usually smaller, and in an alloy it also counts how the atoms share the space.", "Our own script averages the atoms' charges, and gives any maximum of the density on a bond between two like atoms of a non-metal or metalloid to those atoms.", "Electrons between the atoms, as in an electride, count as an atom's unless the density has a maximum there.", "The values leave out spin–orbit coupling."], "structure": {"cell": {"a": 10.261, "b": 3.235, "c": 9.718, "beta": 108.98}, "sites": [["Nb", "4i", 0.002, 0, 0.6734], ["Nb", "4i", 0.3278, 0, 0.1082], ["Nb", "4i", 0.3285, 0, 0.4394], ["V", "2a", 0, 0, 0], ["W", "4i", 0.3433, 0, 0.7863]], "relaxed_in": "r²SCAN", "starting_structure": "a calculated one from the Alexandria database"}, "values": {"mean_charges_e": {"Nb": 0.23, "V": 0.55, "W": -0.95}, "charges_of_unlike_sites_e": {"Nb1": 0.21, "Nb2": 0.27, "Nb3": 0.2}, "mean_basin_volumes_Å3": {"Nb": 16.5, "V": 12.1, "W": 20.8}}, "ground_state": {"method": "r²SCAN", "program": "our DFT code", "energy_above_hull_meV_per_atom": 50, "magnetic_order": "none"}, "run_times": {"this_property": ["Our DFT code, r²SCAN single point with Bader charges (9 atoms, 576 k-points): 20 s on 16 vCPUs (AMD EPYC)."]}}